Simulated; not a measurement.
{"formula": "Ni2ZrGa", "space_group": "Fm-3m", "property": "surface energy and work function", "of": {"face": "(1 1 1)", "terminations": ["Zr, with Ni at 0.88 Å beneath it as cut", "Ni, with Ga at 0.88 Å beneath it as cut"]}, "method": {"name": "r²SCAN on a slab", "program": "dft", "known_error": "In our r²SCAN tests, work functions were 0.2 eV too low on average and up to 0.7 (37 faces of 16 crystals), and five elements' mean surface energies within 21% of measurement; compounds' are untested."}, "notes": ["The slab has no spin, so any moment that Ni would take up at the face is left out.", "The surface stress is rough: in our test on one face of a metal, it went from 0.8 to 1.9 N/m with the mesh and the thickness.", "The cut breaks 25.1 Ni–Zr (2.63 Å), 18.8 Ni–Ni (3.03 Å), 18.8 Zr–Ga (3.03 Å) and 12.6 Ni–Ga (2.63 Å) bonds per nm², for the two new faces together.", "The slab's two sides differ, so its energy and stress are their means, and any pair of numbers is in the order of the terminations.", "The slab is bare and stoichiometric. A learned potential (PET-OMat) chose its cut and starting positions, from which r²SCAN relaxed it, with its middle held. A reconstruction may have been missed, and no other thickness was tried.", "The remaining notes are on the crystal's structure and ground state.", "A real form can lie above another if it is made at high pressure or temperature. DFT can also misrank two forms, as r²SCAN puts rutile above anatase, and hcp Co above bcc."], "caution": "The crystal's structure or ground state is in some doubt; see the notes after the results.", "structure": {"cell": {"a": 6.063}, "sites": [["Ni", "8c", 0.25, 0.25, 0.25], ["Zr", "4a", 0, 0, 0], ["Ga", "4b", 0.5, 0.5, 0.5]], "relaxed_in": "r²SCAN", "starting_structure": "a measured one from the Crystallography Open Database", "slab": {"atoms": 16, "thickness_A": 14.0, "surface_cell": {"a": 4.29, "b": 4.29, "gamma": 120.0}}}, "values": {"mean_surface_energy_J_per_m2": 1.96, "work_function_eV": [2.69, 4.34], "mean_tensile_surface_stress_averaged_over_directions_N_per_m": 5.2, "outer_atoms_move_out_from_slab_middle_A": [{"Zr": -0.01}, {"Ni": -0.23}]}, "ground_state": {"method": "r²SCAN", "program": "dft", "energy_above_hull_meV_per_atom": 66, "magnetic_order": "none"}, "notes_on_the_results": {"notes": ["Another cut of this face gives 2.03 J/m², as the mean of its two sides.", "Another cut of this face gives 1.97 J/m².", "The remaining notes are on the crystal's structure and ground state.", "The crystal lies 66 meV per atom above another structure of this formula, one from OQMD in space group P6_3/mmc."]}, "run_times": {"this_property": ["The learned potential PET-OMat, first guess at the structure, which DFT may not use (4 atoms): 8 s on 4 vCPUs (AMD EPYC).", "The learned potential PET-OMat, screening and relaxations of candidate slabs, 3 runs (at most 112 atoms): from 30 s (1 face) to 2.2 min (8 faces) on 16 vCPUs, summing to 3.4 min.", "r²SCAN relaxation in a fixed cell, 6 runs (cell with vacuum): from 20 s (20 atoms, 81 k-points, 5 steps) to 86 s (40 atoms, 45 k-points, 9 steps) on 16 vCPUs (AMD EPYC), summing to 4.9 min.", "r²SCAN single point, 7 runs: from 17 s (20 atoms, 169 k-points, cell with vacuum) to 84 s (32 atoms, 104 k-points, cell with vacuum) on 16 vCPUs (AMD EPYC), summing to 5.0 min.", "r²SCAN single point, 4 runs: from 43 s (4 atoms, 3,211 k-points) to 82 s (4 atoms, 3,627 k-points) on 4 vCPUs (AMD EPYC), summing to 3.8 min.", "Together these used 3.8 vCPU-hours.", "These runs were for 6 cuts of its faces together."]}}